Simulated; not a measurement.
{"formula": "Tl2ZnBr4", "space_group": "P2_1/m", "property": "refractive index and optical absorption", "method": {"name": "r²SCAN with spin–orbit coupling, by independent particles, with the shift that would give HSE06's gap without the coupling, and without excitons, local fields or phonons", "program": "dft", "known_error": "In our tests it missed 15 measured gaps of compounds of Tl, Pb or Bi by 0.4 eV on average, mostly too low, and eight refractive indices were 4% too high."}, "notes": ["Each transition is smeared by 0.1 eV, which limits how well an onset is placed.", "In our tests on five halides of Tl or Pb, HSE06's gap with the coupling was 0.4 to 1.0 eV narrower than the measured one.", "The remaining notes are on the crystal's structure and ground state.", "Without spin–orbit coupling, the gap in r²SCAN+rVV10 of a halide of Tl or Pb is typically about 10% too narrow.", "With spin–orbit coupling a gap in r²SCAN+rVV10 is usually too narrow, so it needn't be nearer the real one than the gap without."], "structure": {"cell": {"a": 6.902, "b": 7.271, "c": 9.389, "beta": 109.89}, "sites": [["Tl", "2e", 0.1953, 0.25, 0.0359], ["Tl", "2e", 0.2916, 0.25, 0.5858], ["Zn", "2e", 0.799, 0.25, 0.2169], ["Br", "2e", 0.5706, 0.25, 0.3583], ["Br", "2e", 0.6269, 0.25, 0.9463], ["Br", "4f", -0.0295, 0.0082, 0.7146]], "relaxed_in": "r²SCAN+rVV10", "starting_structure": "a calculated one from the Open Quantum Materials Database"}, "values": {"refractive_index_at_long_wavelengths": 2.1, "electronic_permittivity": 4.41, "refractive_index_at_589_nm": 2.19, "refractive_index_at_589_nm_by_polarisation": {"along b": 2.13, "nearly perpendicular to the bc plane": 2.18, "at 7° from c": 2.26}, "birefringence_at_long_wavelengths": 0.102, "birefringence_at_589_nm": 0.121, "abbe_number": 17, "onset_of_direct_absorption_at_1_per_μm_eV": 3.84, "onset_above_band_gap_eV": 0.07, "onset_of_direct_absorption_at_10_per_μm_eV": 4.25, "direct_absorption_at_589_nm_per_μm": 0, "efficiency_of_an_ideal_solar_cell_0.5_μm_thick_by_direct_absorption_percent": 0.2}, "ground_state": {"method": "r²SCAN+rVV10", "program": "dft", "energy_above_hull_meV_per_atom": 0, "magnetic_order": "none"}, "notes_on_the_results": {"notes": ["Every transition is moved up by 0.44 eV, which without the coupling would make the least direct gap 4.27 eV, as in HSE06. The coupling narrows r²SCAN's least direct gap by 0.46 eV, to 3.37 eV, which the shift makes 3.81 eV. It narrows r²SCAN's band gap by 0.38 eV, and the same change turns the 4.15 eV in HSE06 into 3.76 eV.", "Some polarisation reaches 1 per μm at 3.81 eV, and at 3.90 eV all of them do, a spread of 0.08 eV. The first polarisation lies at 47° from a and the last along b, 90° apart.", "Up to 11 eV, the mean ε₂, smoothed by 0.1 eV, has peaks of 5.9 at 5.5 eV and 3.7 at 8.8 eV.", "Without the coupling, by the same functional and shift, absorption would reach 1 per μm at 4.31 eV, which is 0.16 eV above its band gap of 4.15 eV; the index at 589 nm would be 2.15; the Abbe number would be 19.2; a film's efficiency would be 0.0%."]}, "run_times": {"this_property": ["r²SCAN single point (14 atoms, 24 k-points): 23 s on 4 vCPUs (Intel Xeon).", "r²SCAN single point (14 atoms, 90 k-points): 7 s on 16 vCPUs (Intel Xeon).", "r²SCAN single point with band energies, 3 runs (14 atoms, 24 k-points): from 6 s (bands at 56 k-points) to 12 s (bands at 77 k-points) on 16 vCPUs, summing to 29 s.", "r²SCAN single point with band energies, 2 runs (14 atoms, 24 k-points, bands at 15 k-points): 32 to 34 s each on 4 vCPUs (Intel Xeon).", "HSE06 single point with band energies (14 atoms, 18 k-points, bands at 10 k-points): 32 s on 16 vCPUs (Intel Xeon).", "r²SCAN+SOC single point with band energies (14 atoms, 24 k-points, with a search for the band edges over many further k-points): 19 s on 16 vCPUs (Intel Xeon).", "r²SCAN+SOC single point with independent-particle optics (14 atoms, 80 k-points, 640-point k-mesh for the optics, 286 bands): 23 min on 16 vCPUs (Intel Xeon).", "r²SCAN single point with independent-particle optics (14 atoms, 80 k-points, 640-point k-mesh for the optics, 143 bands): 96 s on 16 vCPUs (Intel Xeon).", "r²SCAN single point with independent-particle optics (14 atoms, 48 k-points, 24-point k-mesh for the optics, 143 bands, k·p interpolation between the k-points): 3.1 min on 4 vCPUs (Intel Xeon).", "Together these used 7.2 vCPU-hours."]}}